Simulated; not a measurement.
{"formula": "RuRh3", "space_group": "P4/mmm", "property": "optical response and colour of a metal", "method": {"name": "r²SCAN", "program": "dft", "known_error": "In our tests on 21 metals, its reflectance near 633 nm missed the measured one by 4 percentage points in the median, but by 19 to 28 in copper, TiN and AuAl₂, and in an earlier test by 38 in VN."}, "notes": ["The spectrum is that of independent particles, without local fields or spin–orbit coupling. The free electrons' damping isn't calculated, but taken as 0.1 eV. The transitions between bands are smeared by 0.1 eV, and their lifetimes, which would smooth peaks and dips, are left out.", "A reflectance is a flat surface's at normal incidence, and the colour is that of its mirror reflection in daylight. They and ε are means over polarisations. The film is free-standing and has that mean ε, and the sunlight is AM1.5G. The sphere is far smaller than the wavelength, and a value for a range is a mean over photon energy.", "The lowest plasmon is taken as the first energy at which ε₁ rises through zero with an ε₂ under 2, or under 5 if that zero is sharp. The strongest peak of energy loss can lie far higher. Over 8 eV ε₁ often grazes zero, so the plasmon can be many eV wide, and another zero could have counted. Its energy hasn't been tested against measurement."], "structure": {"cell": {"a": 2.679, "c": 7.614}, "sites": [["Ru", "1a", 0, 0, 0], ["Rh", "1b", 0, 0, 0.5], ["Rh", "2h", 0.5, 0.5, 0.246]], "relaxed_in": "r²SCAN", "starting_structure": "a calculated one from the Alexandria database"}, "values": {"unscreened_plasma_energy_of_free_electrons_eV": 8.97, "least_unscreened_plasma_energy_over_polarisations_eV": 8.51, "polarisation_of_plasmon_and_onset": "none, as they are those of the mean ε", "lowest_plasmon_eV": 9.38, "interband_onset_eV": null, "reflectance_percent": {"450 nm": 77, "550 nm": 81, "633 nm": 81, "650 nm": 81}, "permittivity_at_633_nm": {"ε1": -36, "ε2": 37}, "interband_ε2": {"0.5 eV": 190, "0.75 eV": 104, "1 eV": 68, "1.25 eV": 56, "1.5 eV": 50, "2 eV": 35, "3 eV": 18, "5 eV": 3.8}, "plasmonic_quality_−ε1/ε2_at_633_nm": 0.95, "colour_CIELAB": {"L*": 92, "a*": -1, "b*": 3, "C*": 3}, "sunlight_absorbed_by_an_opaque_piece_percent": 17, "daylight_through_a_10_nm_film_percent": 9, "width_of_hyperbolic_range_eV": 0.0, "absorption_of_a_small_sphere_in_water_um2_per_um3": {"400 to 700 nm": 6.0, "700 to 1350 nm": 1.4}, "mean_interband_ε2_from_800_to_2500_nm": 83}, "ground_state": {"method": "r²SCAN", "program": "dft", "energy_above_hull_meV_per_atom": 18, "magnetic_order": "none"}, "notes_on_the_results": {"notes": ["The free electrons' plasma energy is 8.97 eV (9.2 across c and 8.5 along c). With the transitions between bands, the lowest plasmon lies at 9.38 eV, where the mean ε₁ rises through zero and ε₂, with the free electrons' part, is 1.1.", "The mean ε₂ of the transitions between bands is already over 1 at 0.3 eV, the lowest energy that is looked at, so no onset is given. A clear window, in which it stays under 1 just above the plasmon, is looked for only where the plasmon lies under 5 eV.", "The absorption of a small sphere of it in water has no strong, clear peak between 0.5 and 5 eV, but rises to 64 μm² per μm³ by 5 eV. The sphere's plasmon needs ε₁ near −3.5 and a small ε₂."]}, "run_times": {"this_property": ["r²SCAN single point with independent-particle optics (4 atoms, 1,024 k-points, 74 bands, k·p interpolation between the k-points): 89 s on 4 vCPUs (Intel Xeon)."]}}